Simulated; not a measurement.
{"formula": "LiCaTmF6", "space_group": "P4_2nm", "property": "point defect", "of": {"defect": "Zr on Tm's site"}, "method": {"name": "r²SCAN supercell at one k-point, searched from several starting structures in PBEsol, corrected for its size, and set against HSE06's band edges", "program": "VASP 6.6.1, with our DFT code for the band edges and the permittivity, and pydefect 0.10.1 for the correction"}, "notes": ["Charges from +1 to −3 were calculated, in a supercell of 72 atoms whose images lie 10.0 Å apart. There, at one mean-value k-point, away from Γ, VASP relaxed 19 defect structures with PBEsol, and then, with r²SCAN, the best at each charge that the defect held. A relaxation stops, often at its first step in the second functional, once it is predicted to gain under 4 meV more in the first or 8 meV in the second, and that gain is counted. One that runs out of steps may have up to 50 meV left. The size correction (after Kumagai and Oba) uses a static permittivity of 7.3 to 8.4 by axis.", "Where Zr has a partly filled d or f shell, its levels are less sure, since r²SCAN misplaces such a shell.", "Each charge's spin was chosen at a k-point that splits degenerate levels, and in PBEsol unless another came close there, so a higher one may be the true one. Only the nearest neighbours are listed, so longer bonds may be left out.", "The remaining notes are on the crystal's structure and ground state.", "Tm is calculated as trivalent, with its 4f electrons held in the core, so their moment and levels are left out. Its PAW file is pslibrary's, regenerated with an added f projector that was set by agreement with VASP.", "Tm's empty 4f level may really lie below the conduction band, and narrow the gap.", "The gap in r²SCAN is usually too narrow, unless a real 4f level lies inside it."], "caution": "Some of these results are doubtful; see the notes after them.", "values": {"stable_charges": null, "transition_levels": null, "formation_energy_with_fermi_level_at_valence_band_top_eV": null, "formation_energy_with_fermi_level_in_mid_gap_eV": null}, "structure": {"cell": {"a": 4.992, "c": 10.065}, "sites": [["Li", "2a", 0, 0, 0], ["Ca", "2a", 0, 0, 0.3307], ["Tm", "2a", 0, 0, 0.6644], ["F", "4c", 0.1859, 0.1859, 0.8314], ["F", "4c", 0.1982, 0.1982, 0.1565], ["F", "4c", 0.2022, 0.2022, 0.5066]], "relaxed_in": "r²SCAN", "starting_structure": "a calculated one from the Alexandria database"}, "ground_state": {"method": "r²SCAN", "program": "our DFT code", "energy_above_hull_meV_per_atom": 112, "magnetic_order_without_4f_moments": "none"}, "notes_on_the_results": {"notes": ["The band edges are HSE06's, by our DFT code, 9.3 eV apart. Aligned by the mean electrostatic potential, HSE06's valence-band top lies 1.05 eV below r²SCAN's, and its conduction-band bottom 0.35 eV above r²SCAN's, whose gap is 7.84 eV with the supercell's settings. The 4f electrons of Tm are held in the core, so any band edge, level or trapping that they would bring is left out. Unless it is said below, a deep level stays put while those edges move, so its depth changes by that edge's shift.", "The defect's levels aren't settled, since at a charge of −1 the whole cell rearranged. Started from the same rearrangement, the perfect supercell gains nothing that matters in PBEsol, so the rearrangement is the defect's own, and reaches too far for this cell.", "The study goes on without counting those runs of the defect, so none of the numbers below is settled. That leaves no calculated state at a charge of −1, though one there may be stable. It may lie far lower, so any formation energy below may be far too high, and any charge beyond those that were calculated is a guess. As the Fermi level rises through the gap, the defect's charge goes from +1 to 0, then −2. (+1/0) lies 7.32 eV above the valence-band top and 1.93 eV below the conduction-band bottom. (0/−2) isn't settled: at a charge of −1, a state that holds its hole may be missing. Whatever that state's energy, the charges 0 and −2 cross 8.42 eV above the valence-band top and 0.83 eV below the conduction-band bottom. The charge of 0 may not be stable at all, since the state at a charge of −1 may lie lower. A missing state could only deepen the donor level.", "At a charge of +1, it has 6 F at 2.02 Å, where Tm had 6 F at 2.13 Å. At a charge of 0, with one unpaired electron and 90% of the atoms' spin on one Zr, it has 6 F at 2.07 to 2.18 Å, where Tm had 6 F at 2.13 Å. At a charge of −2, with one unpaired electron and 81% of the atoms' spin on one Zr, it has 6 F at 2.19 to 2.26 Å, where Tm had 6 F at 2.13 Å, and lies 0.3 Å off the site, and 4 F atoms have moved 0.8 to 1.0 Å off their sites.", "Formation energy, not settled: −2.31 eV with the Fermi level in mid-gap (−6.94 eV at the valence-band top and −1.28 eV at the conduction-band bottom), under the conditions of growth that favour the defect most, with chemical potentials, counted from the elements at 0 K, of 0.00 eV for Zr and −2.83 eV for Tm, in equilibrium with elemental Zr, solid CaF₂ from the Materials Project, solid LiTmF₄ (structure by analogy), solid Li₂CaZrF₈ from OQMD and solid Ca₅Zr₃F₂₂ from the Materials Project. Where the energy is below zero, the defect would form until it had moved the Fermi level. These energies put the crystal 112 meV per atom above its competing phases of other formulas, so it is taken as level with them, which narrows the chemical potentials' range or fixes them.", "At a charge of 0 the defect can capture a hole from the valence-band top, which frees 7.32 eV. Its luminescence isn't settled, since its levels aren't, so these numbers are only for information. The atoms then move, by 2.5 amu^½ Å in mass-weighted distance, and give 1.91 eV to phonons, so the emission peaks at 5.41 eV. Of that relaxation, 0.71 eV is the correction for the cell's size, mostly for the ions' polarisation beyond it. The motion and its forces are only those within the cell. By the forces that set off that motion, the phonons' mean energy is 55 meV, and so the Huang–Rhys factor is 35. That makes the band 0.76 eV wide at half its height in the cold, and 0.86 eV at 300 K. The two states' parabolas cross 3.8 eV up, which is the classical barrier to capture without light. Any error in HSE06's gap passes into these energies.", "These further numbers aren't settled. A state at a charge of −1 isn't counted, since the whole cell rearranged. If it is counted, then by r²SCAN's own states, at +1, 0, −1, −2 and −3, (0/−1) lies 1.12 eV below the conduction-band bottom, and (−1/−2) lies 0.54 eV below the conduction-band bottom."], "on_the_method": {"known_error": "Twenty donors' levels were 0.15 eV from measured ones on average, but the seven deeper than 0.1 eV were 0.4 off and the worst 1.4; formation energies were 0.5 eV off for Schottky and Frenkel pairs, nearly all in halides, and a like calculation of neutral oxygen vacancies was 0.8 eV off."}}, "run_times": {"this_property": ["Our DFT code, r²SCAN single point (18 atoms, 75 k-points): 27 s on 4 vCPUs (Intel Xeon).", "Our DFT code, HSE06 single point (18 atoms, 18 k-points): 24 s on 16 vCPUs (Intel Xeon).", "Our DFT code, r²SCAN single point with band energies (18 atoms, 64 k-points, bands at 4 k-points): 14 s on 4 vCPUs (Intel Xeon).", "Our DFT code, r²SCAN DFPT Γ-point phonons, permittivity and Born charges with their ground state (18 atoms, 75 k-points): 9.6 min on 16 vCPUs (Intel Xeon).", "pydefect, finite-size charge corrections, 22 runs: 2 to 3 s each on 4 vCPUs (Intel Xeon), summing to 46 s.", "Its runs, timed or not, include those on the perfect crystal, and any on an element, but not those behind its hull of competing phases."]}}